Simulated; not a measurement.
{"formula": "NdRh4B4", "space_group": "P4_2/nmc", "property": "Bader charges", "method": {"name": "r²SCAN, with Bader's analysis of the density", "program": "our DFT code", "known_error": "In our tests on ten compounds of lanthanides with 4f in the core, our DFT code's charge on the lanthanide was 0.03 to 0.08 e higher than VASP's, and no other element's differed by more."}, "notes": ["A Bader charge is not an oxidation state: in a salt it's usually smaller, and in an alloy it also counts how the atoms share the space.", "Our own script averages the atoms' charges, and gives any maximum of the density on a bond between two like atoms of a non-metal or metalloid to those atoms.", "Electrons between the atoms, as in an electride, count as an atom's unless the density has a maximum there.", "The remaining notes are on the crystal's structure and ground state.", "A real form can lie above another if it is made at high pressure or temperature. DFT can also misrank two forms, as r²SCAN puts rutile above anatase, and hcp Co above bcc.", "Nd is calculated as trivalent, with its 4f electrons held in the core, so their moment and levels are left out. Its PAW file is pslibrary's, regenerated with an added f projector that was set by agreement with VASP."], "caution": "The crystal's structure or ground state is in some doubt; see the notes after the results.", "values": {"mean_charges_e": {"Nd": 1.7, "Rh": -0.3, "B": -0.13}, "mean_basin_volumes_Å3": {"Nd": 16.3, "Rh": 14.8, "B": 7.9}}, "structure": {"origin_choice": 2, "cell": {"a": 5.343, "c": 7.502}, "sites": [["Nd", "2a", 0.75, 0.25, 0.75], ["Rh", "8g", 0.25, 0.5019, 0.6071], ["B", "8g", 0.25, 0.0806, 0.9029]], "relaxed_in": "r²SCAN", "starting_structure": "a calculated one from the Materials Project"}, "ground_state": {"method": "r²SCAN", "program": "our DFT code", "energy_above_hull_meV_per_atom": 49, "magnetic_order_without_4f_moments": "none"}, "notes_on_the_results": {"notes": ["The remaining notes are on the crystal's structure and ground state.", "Another structure of this formula, one built by analogy with a form of NdIr₄B₄, in space group P4_2/n, lies 49 meV per atom below the crystal."]}, "run_times": {"this_property": ["Our DFT code, r²SCAN single point with Bader charges (18 atoms, 400 k-points): 51 s on 4 vCPUs (AMD EPYC)."]}}